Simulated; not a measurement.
{"formula": "Ag7Zn4Al", "space_group": "C2/m", "property": "electric field gradients and quadrupole couplings", "method": {"name": "r²SCAN", "program": "dft", "known_error": "In our tests on 74 crystals, 83 quadrupole couplings of various elements lay typically 10% from the measured ones, and within 25% four times in five, though small ones can be far off."}, "caution": "Some of these results are doubtful; see the notes after them.", "structure": {"cell": {"a": 8.356, "b": 4.182, "c": 11.106, "beta": 99.74}, "sites": [["Ag", "2a", 0, 0, 0], ["Ag", "4i", 0.0046, 0, 0.2592], ["Ag", "4i", 0.3283, 0, 0.5808], ["Ag", "4i", 0.3279, 0, 0.8435], ["Zn", "4i", 0.3373, 0, 0.3307], ["Zn", "4i", 0.3395, 0, 0.0896], ["Al", "2c", 0, 0, 0.5]], "relaxed_in": "r²SCAN", "starting_structure": "a calculated one from the Alexandria database"}, "values": {"sites": null}, "ground_state": {"method": "r²SCAN", "program": "dft", "energy_above_hull_meV_per_atom": 30, "magnetic_order": "none"}, "notes_on_the_results": {"notes": ["The gradients are for atoms at rest. Vzz is the tensor's principal value of largest size, in 10²¹ V/m², and η its asymmetry. C_Q is the size of eQVzz/h, for ²⁷Al, which has spin 5/2 and Q = +146.6 mb (Stone, IAEA, INDC(NDS)-0833, 2021). A site's number counts its element's sites in the structure's order. None is given as a value, since a gradient at Al didn't settle.", "The gradient at Al didn't settle, since its Vzz of about −0.41 changes by 0.11 on a coarser mesh of k-points.", "Vzz at other sites: Ag1 +3.12, Ag2 +1.25, Ag3 +3.12, Ag4 +1.66, Zn1 +0.70 (with η = 0.81, so of unsure sign), Zn2 +0.54. Vzz at Ag2, Ag4 and Zn2 is unsure, since it changes much with the k-points.", "At another element's site that isn't called unsure, a coarser mesh of k-points may change the gradient by up to a quarter, or by 0.04 × 10²¹ V/m² where it is small."]}, "run_times": {"this_property": ["r²SCAN single point with electric field gradients, 2 runs (12 atoms): 17 s (480 k-points) and 28 s (1,080 k-points) on 16 vCPUs (AMD EPYC)."]}}